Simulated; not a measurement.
{"formula": "BaCu2RhF8", "space_group": "C2/m", "property": "orbital make-up of the electronic states", "method": {"name": "r²SCAN+U (U = 3 eV on Cu), with Löwdin's projections of the states", "program": "our DFT code", "known_error": "In our tests on eleven compounds of Cr to Ni, VASP's U, which acts on other orbitals than our DFT code's, gave the d states 1 to 9 points more of the valence edge, in one made the lowest empty state another band's, and moved the d states' centre up by up to 0.4 eV and the anion's p down by up to 0.6 in the five where those were compared, while another choice of orbitals often changes a share by 10 to 60% of itself."}, "notes": ["Our DFT code projects the states on free atoms' orbitals, made orthogonal by Löwdin's method, and our own script averages over energy, so counts and shares are approximate.", "A shell's centre is the mean energy of the middle 80% of its filled states, over all its element's atoms, and its marks are the means around their 10% and 90% points. Its count includes its share of the bonds, so a formally empty shell has one too.", "What a shell has below the lowest energy that is counted, as in the 2s bands of N, O and F, is left out, so its count can be short.", "Energies are from the Fermi level, and states are counted down to −12 eV, or −17 for Ba 5p. A shell may have gaps between its marks, so its centre is a mean and needn't be a level. Weight in a distant band can pull a mark far out, and the centre too.", "The U lowers the filled states of the shell that it acts on and raises the empty ones, so these figures depend on its size.", "Densities of states are of both spins, and are converged to about 5%, except beside narrow peaks and in dips. Those at the Fermi level are averaged over about 0.1 eV, so beside a steep edge they take in its tail.", "The rest of the states lies in shells that aren't named, such as most elements' outer s, or in no orbital, as between the atoms. Most metals' empty p shells aren't projected on, so their neighbours' counts and shares take in part of that weight.", "The empty d shell of Ba is projected on for the shares, and not for the counts.", "The d shell of Ba is wide enough to take in part of the neighbours' states, so its weight at the Fermi level can be too high.", "These states are calculated without spin–orbit coupling, which would split Ba 5p.", "The remaining notes are on the crystal's structure and ground state.", "r²SCAN+U can choose the wrong magnetic order, or give one to a crystal that really has none."], "caution": "The crystal's structure or ground state is in some doubt; see the notes after the results.", "values": {"filled_shells": {"Ba 5p": {"electrons_per_atom": 6.0, "centre_eV": -12.38, "lower_mark_eV": -12.5, "upper_mark_eV": -11.7}, "Cu 3d": {"electrons_per_atom": 9.5, "centre_eV": -3.0, "lower_mark_eV": -5.7, "upper_mark_eV": -1.9}, "Rh 4d": {"electrons_per_atom": 7.1, "centre_eV": -3.19, "lower_mark_eV": -7.4, "upper_mark_eV": -1.4}, "F 2p": {"electrons_per_atom": 5.6, "centre_eV": -5.5, "lower_mark_eV": -7.2, "upper_mark_eV": -3.3}}, "states_at_the_fermi_level_per_eV_per_atom": 0.51, "mean_states_per_eV_per_atom_in_ranges_from_the_fermi_level": {"−1.5 to 0 eV": 0.28, "−0.3 to 0 eV": 0.25, "0 to 0.3 eV": 0.27, "0 to 1.5 eV": 0.16}, "shares_at_the_fermi_level_percent": {"Cu 3d": 74, "F 2p": 15, "Rh 4d": 4, "Ba 5d": 1, "the rest": 6}, "states_at_the_fermi_level_per_eV_per_atom_of_its_element": {"Ba 5d": 0.043, "Cu 3d": 2.27, "Rh 4d": 0.27, "F 2p": 0.11}}, "structure": {"cell": {"a": 8.061, "b": 5.446, "c": 7.857, "beta": 94.02}, "sites": [["Ba", "2a", 0, 0, 0], ["Cu", "4i", 0.3289, 0, 0.6997], ["Rh", "2c", 0, 0, 0.5], ["F", "4i", 0.241, 0, 0.4694], ["F", "4i", 0.3229, 0, 0.9392], ["F", "8j", 0.0197, 0.2354, 0.6936]], "relaxed_in": "r²SCAN+U (U = 3 eV on Cu)", "starting_structure": "a calculated one from the Alexandria database"}, "ground_state": {"method": "r²SCAN+U", "program": "our DFT code", "energy_above_hull_meV_per_atom": 166, "magnetic_order": "ferromagnetic", "kind_of_order_is_decided_in_this_method": false}, "notes_on_the_results": {"notes": ["Within 1.5 eV of the Fermi level the density of states, per eV and atom and averaged over about 0.1 eV, is highest (1.66) at −1.45 eV. It stays above half of that from −1.58 to −1.32 eV, which reaches beyond those 1.5 eV. Unaveraged, it is under 0.002, as in a gap or a very light band, from about +0.17 to +1.27 eV.", "The remaining notes are on the crystal's structure and ground state.", "The magnetic order is undecided, since the lowest states are too close to rank with confidence.", "The electrons with a U may settle in several states, and this is the lowest that a search found in this cell.", "The ground state's Fermi level lies about 0.4 eV above a gap of about 0.8 eV, with 1 electron between them for every 12 atoms, and about 0.2 eV below a gap of about 1.1 eV, with 1 hole between them for every 12 atoms.", "The crystal comes out as a metal with its U, which suits insulators: a U favours moments, and an order of charges or orbitals that would open a gap can be missed."]}, "run_times": {"this_property": ["Our DFT code, r²SCAN+U single point with density of states, 2 runs (12 atoms, 320 k-points, 2,025-point k-mesh for the density of states, spin-polarised): 59 to 83 s each on 16 vCPUs (AMD EPYC).", "Of these, the runs added for the analysis of the shells (methods run: r²SCAN+U) used 16 vCPU-minutes.", "Of these, the runs added for the analysis of the Fermi level (methods run: r²SCAN+U) used 22 vCPU-minutes.", "A calculation may also rest on runs that weren't added for it."]}}